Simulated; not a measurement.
{"formula": "Ti2AlN", "space_group": "P6_3/mmc", "property": "phonon-limited electrical resistivity", "method": {"name": "Harmonic phonons and their coupling to the electrons by linear response in r²SCAN, without spin–orbit coupling, and then the Boltzmann equation, whose result our own script scales to the converged plasma energy", "program": "dft", "known_error": "In our tests it gave 0.35 to 1.6 times the measured resistivities of 37 compounds, and typically 0.85 times."}, "notes": ["The mesh of phonons stands for a supercell 12 Å wide. The electrons' smearing of 0.4 eV, with which the phonons were calculated, can hide a weak charge-density wave.", "The resistivity that is given without an axis is the inverse of the conductivity's mean over directions, the mean free path is a mean too, and the plasma energy a root mean square.", "In our tests on 20 superconductors, λ in r²SCAN was typically 1.5 times the value inferred from experiment."], "values": {"resistivity_300K_microohm_cm": 18, "resistivity_by_axis_300K_microohm_cm": {"a": 16, "c": 24}, "resistivity_rise_300K_percent_per_K": 0.46, "resistivity_77K_microohm_cm": 0.96, "resistivity_of_8nm_wire_along_best_of_three_axes_300K_microohm_cm": 29, "current_weighted_mean_free_path_300K_nm": 8.3, "drude_lifetime_300K_fs": 18, "electronic_thermal_conductivity_by_wiedemann_franz_300K_W_per_m_K": 41, "plasma_energy_eV": 3.9, "root_mean_square_fermi_speed_1e6_m_per_s": 0.41, "states_of_both_spins_at_fermi_level_per_eV_per_atom": 0.46, "electron_phonon_coupling_lambda": 0.28, "transport_electron_phonon_coupling": 0.29, "phonon_energy_below_which_half_of_the_transport_coupling_lies_meV": 35}, "measured": ["Measured: resistivity 35.002 μΩ cm (MAX phase, polycrystal, conductivity of a pellet).", "Measured: resistivity 34.3 μΩ cm (211 MAX phase, 300 K, sample b, residual resistivity ratio 2.8).", "Measured: resistivity 39 μΩ cm (295 K).", "Measured: resistivity 25 μΩ cm (300 K, residual resistivity ratio 8.6).", "Measured: resistivity 25 μΩ cm (MAX phase, 300 K, residual resistivity ratio 8.5)."], "structure": {"cell": {"a": 2.977, "c": 13.607}, "sites": [["Ti", "4f", "1/3", "2/3", 0.5857], ["Al", "2c", "1/3", "2/3", 0.25], ["N", "2a", 0, 0, 0]], "relaxed_in": "r²SCAN", "starting_structure": "a calculated one from the Materials Project"}, "ground_state": {"method": "r²SCAN", "program": "dft", "energy_above_hull_meV_per_atom": 0, "magnetic_order": "none"}, "notes_on_the_results": {"notes": ["In μΩ cm, the resistivity is 1207 times the transport coupling, λ_tr, over the square of the plasma energy in eV, times 0.82 for how fully 300 K excites the phonons, and times 0.97 for the rest: the current favours the states that scatter least, and the bands change within kT of the Fermi level. The rise with temperature and the value at 77 K are by Ziman's formula, which at 77 K lay 10 to 80% above the full Boltzmann equation in our tests.", "The wire is a square one along a, the best of three directions at right angles, whose walls scatter every electron diffusely.", "The mean free path isn't scaled to the converged plasma energy, and its convergence with the mesh for the Fermi surface wasn't checked. With an eighth of the points on the mesh for the Fermi surface, the resistivity comes out 2% lower, and changes by up to 2% along single directions, and the wire's differs by 2%. The full mesh's density of states is within 3% of the converged one. The phonons' own mesh wasn't refined. The phonons were calculated directly at only some of the wavevectors that would double the primitive cell, so an instability there could be missed. They are only interpolated at q = (0, 0, 0.5) and q = (0.5, 0, 0.5) in the reciprocal axes of the cell that is given."]}, "run_times": {"this_property": ["r²SCAN single point, 2 runs (8 atoms): 5 s (128 k-points) and 13 s (1,156 k-points) on 4 vCPUs.", "r²SCAN relaxation (8 atoms, 441 k-points, 3 steps): 17 s on 4 vCPUs (AMD EPYC).", "r²SCAN DFPT electron–phonon coupling with its ground state, Boltzmann resistivity and Eliashberg equations (8 atoms, 432 k-points, 16-point q-mesh, 8,192-point fine k- and q-mesh): 24 min on 16 vCPUs (AMD EPYC).", "Together these used 6.3 vCPU-hours."]}}